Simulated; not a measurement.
{"formula": "C18H8N5S2", "space_group": "P2_1/m", "property": "relaxed structure and formation energy", "method": {"name": "r²SCAN+rVV10", "program": "dft", "known_error": "On molecular and organic crystals with hydrogen in our tests, none with a Hubbard U, it put 14 formation energies 0.1 eV per atom below their measured enthalpies, and made volumes 5% too small, on average. Its competing phases and elements may have used any of our builds. Put on one zero, their energies agreed within 0.13 meV per atom in nine of ten, but about one magnetic run in fifty ended in another state."}, "notes": ["The hull is built from a list of measured and predicted phases of these elements, in the same method. Most of those were relaxed by a learned potential and then loosely by DFT, which in a few left the potential's cell as it was.", "The states at the Fermi level are averaged over about 0.1 eV.", "The formation energy leaves out zero-point energy, which matters with so much hydrogen.", "The cohesive energy is relative to free atoms, and not to free molecules.", "An organic compound can lie far above the hull and still keep, since its bonds change only over high barriers.", "The groups are judged by their atoms' distances, and leave out bonds to metals.", "A label such as C1 counts that element's sites, in the structure's order.", "The formation energy is relative to graphite, H₂ molecules, N₂ molecules and orthorhombic S₈.", "Our list of phases has no other structure of this formula, so none was compared.", "Without a U, r²SCAN+rVV10 can turn an insulating salt or complex with moments into a metal."], "caution": "Some of these results are doubtful; see the notes after them.", "values": {"formation_energy_eV_per_atom": 0.235, "energy_above_hull_meV_per_atom": 371, "cohesive_energy_eV_per_atom": 5.45, "band_gap_eV": 0.0, "states_at_fermi_level_per_eV_per_atom": 0.12, "unenhanced_sommerfeld_coefficient_mJ_per_K2_per_mol_of_atoms": 0.27, "density_g_per_cm3": 1.62, "volume_Å3_per_atom": 11.14, "magnetic_order": "ferromagnetic", "kind_of_order_is_decided_in_this_method": false, "net_moment_μB_per_formula_unit": 0.36, "covalent_groups_of_non_metals_per_formula_unit": {"C12H4N4": 1, "C6H4NS2": 1}, "dimensions_of_bonding": 0, "is_polar": false, "nearest_neighbours_Å": {"C–H": 1.08, "C–N": 1.16, "C–C": 1.36, "N–S": 1.61}, "neighbours": {"C1, C2, C3 and C4": "3 C at 1.41 to 1.43 Å", "C5 and C6": "1 N at 1.16 Å and 1 C at 1.41 Å (N–C–C 177 to 180°)", "C7, C9, C10 and C11": "1 H at 1.08 Å and 2 C at 1.36 to 1.43 Å (C–C–C 118 to 121°)", "C8": "2 C at 1.40 and 1.41 Å (121° apart) and 1 S at 1.73 Å", "H1, H2, H3 and H4": "1 C at 1.08 Å", "N1": "2 S at 1.61 Å (117° apart)", "N2 and N3": "1 C at 1.16 Å", "S": "1 N at 1.61 Å and 1 C at 1.73 Å (N–S–C 99°)"}, "lowest_mixture_of_other_formulas": [{"formula": "C", "share_of_atoms": 0.485}, {"formula": "C3H6N6", "space_group": "P2_1/c", "share_of_atoms": 0.303, "formation_energy_eV_per_atom": -0.23}, {"formula": "(NH4)2S5", "space_group": "P2_1/c", "share_of_atoms": 0.171, "formation_energy_eV_per_atom": -0.3, "structure_is_from": "the Materials Project"}, {"formula": "(NH4)2S", "space_group": "Fm-3m", "share_of_atoms": 0.042, "formation_energy_eV_per_atom": -0.377, "structure_is_from": "OQMD"}], "energy_above_that_mixture_meV_per_atom": 371}, "structure": {"cell": {"a": 3.693, "b": 12.375, "c": 16.222, "beta": 97.47}, "sites": [["C", "2e", 0.1206, 0.25, 0.2761], ["C", "2e", 0.2878, 0.25, 0.2024], ["C", "2e", 0.6117, 0.25, 0.0542], ["C", "2e", 0.7804, 0.25, 0.9812], ["C", "4f", 0.0289, 0.1533, 0.314], ["C", "4f", 0.1299, 0.6541, 0.0584], ["C", "4f", 0.3691, 0.1513, 0.1638], ["C", "4f", 0.3979, 0.1929, 0.6493], ["C", "4f", 0.4565, 0.6932, 0.4896], ["C", "4f", 0.4732, 0.6511, 0.9076], ["C", "4f", 0.4701, 0.1353, 0.5791], ["H", "4f", 0.3009, 0.0751, 0.1908], ["H", "4f", 0.4115, 0.5748, 0.9356], ["H", "4f", 0.394, 0.6503, 0.5441], ["H", "4f", 0.4719, 0.0479, 0.5802], ["N", "2e", 0.2776, 0.25, 0.7936], ["N", "4f", 0.0486, 0.5776, 0.0931], ["N", "4f", 0.0494, 0.5735, 0.6548], ["S", "4f", 0.3152, 0.1389, 0.7433]], "relaxed_in": "r²SCAN+rVV10", "before_relaxation": {"source": "a measured one from the Crystallography Open Database", "space_group": "P2_1/m", "cell": {"a": 3.73, "b": 12.589, "c": 16.7, "beta": 94.6}, "sites": [["C", "2e", 0.109, 0.25, 0.2686], ["C", "2e", 0.286, 0.25, 0.1974], ["C", "2e", 0.622, 0.25, 0.0516], ["C", "2e", 0.796, 0.25, 0.9805], ["C", "4f", 0.022, 0.1544, 0.3074], ["C", "4f", 0.111, 0.6533, 0.0593], ["C", "4f", 0.375, 0.1532, 0.1586], ["C", "4f", 0.434, 0.1946, 0.6489], ["C", "4f", 0.464, 0.6944, 0.4903], ["C", "4f", 0.465, 0.6532, 0.9105], ["C", "4f", 0.482, 0.1379, 0.5784], ["H", "4f", 0.32, 0.0876, 0.1829], ["H", "4f", 0.403, 0.5879, 0.9344], ["H", "4f", 0.428, 0.6576, 0.5387], ["H", "4f", 0.479, 0.0624, 0.5783], ["N", "2e", 0.35, 0.25, 0.7933], ["N", "4f", 0.038, 0.5793, 0.0919], ["N", "4f", 0.05, 0.5765, 0.6614], ["S", "4f", 0.3747, 0.1413, 0.7422]]}}, "measured": ["Measured at 293 K: a = 3.730 Å, b = 12.589 Å, c = 16.700 Å and β = 94.60° (Journal of the American Chemical Society, 2006; COD 4101132). The relaxed volume is 6.0% smaller. In the measured cell, the relaxed fractional coordinates put every atom within 0.27 Å of its measured place. One C atom's nearest N in the measured crystal lies at 1.12 Å, and in the relaxed one those two lie 1.16 Å apart. Either the calculation or the measurement may be at fault, since published coordinates are often much less sure than the cell."], "notes_on_the_results": {"notes": ["DFT reaches this structure both by itself and after a learned potential has taken the relaxation's first steps. No distortion of lower symmetry was looked for, except any that an order of spins or orbitals brings, so the crystal may be unstable against one.", "Its volume ends 6% smaller than in the measured structure from which it began. The calculation leaves out thermal and zero-point expansion.", "The strongest bonds, judged by their lengths, form separate C₁₂H₄N₄ and C₆H₄NS₂ groups, and the shortest contact between those is H–N at 2.52 Å. Between atoms other than H it is N–S at 3.09 Å.", "The magnetic order is undecided, since no order with opposed spins was tried. DFT often gives a metal weak moments that the real one lacks, so this one's may not be real.", "Its Fermi level lies about 0.2 eV above a gap of about 0.9 eV, with 2 electrons between them for every 66 atoms, and about 0.9 eV below a gap of about 1.5 eV, with 6 holes between them for every 66 atoms."]}, "run_times": {"relaxation_and_ground_state": ["The learned potential PET-MAD, first guess at the structure, which DFT may not use (66 atoms): 32 s on 4 vCPUs (AMD EPYC).", "r²SCAN+rVV10 single point, 5 runs (66 atoms): from 8 s (60 k-points, light settings) to 86 s (60 k-points, spin-polarised, light settings) on 16 vCPUs, summing to 2.9 min.", "r²SCAN+rVV10 relaxation, 6 runs (66 atoms): from 39 s (126 k-points, 2 steps) to 1.7 min (126 k-points, spin-polarised, 2 steps) on 16 vCPUs, summing to 7.7 min.", "r²SCAN+rVV10 single point with band energies, 3 runs (66 atoms, 126 k-points, spin-polarised): from 56 s (bands at 30 k-points) to 2.5 min (bands at 31 k-points) on 16 vCPUs, summing to 5.3 min.", "Together these used 4.3 vCPU-hours."]}}